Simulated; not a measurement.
{"formula": "Pd6Ga2As", "space_group": "P-62m", "property": "Bader charges", "method": {"name": "r²SCAN, with Bader's analysis of the density", "program": "our DFT code", "known_error": "In our tests on over 100 crystals, our DFT code's and VASP's mean charges of an element differed by 0.01 e in the median, and by about 0.3 e at most, in perchlorates, where our DFT code's match a calculation with all the electrons."}, "notes": ["A Bader charge is not an oxidation state: in a salt it's usually smaller, and in an alloy it also counts how the atoms share the space.", "Our own script averages the atoms' charges, and gives any maximum of the density on a bond between two like atoms of a non-metal or metalloid to those atoms.", "Electrons between the atoms, as in an electride, count as an atom's unless the density has a maximum there."], "values": {"mean_charges_e": {"Pd": -0.23, "Ga": 0.62, "As": 0.13}, "mean_basin_volumes_Å3": {"Pd": 16.3, "Ga": 12.0, "As": 13.5}}, "structure": {"cell": {"a": 6.738, "c": 3.446}, "sites": [["Pd", "3f", 0.2654, 0, 0], ["Pd", "3g", 0.6015, 0, 0.5], ["Ga", "2c", "1/3", "2/3", 0], ["As", "1b", 0, 0, 0.5]], "relaxed_in": "r²SCAN", "starting_structure": "a calculated one from the Alexandria database"}, "ground_state": {"method": "r²SCAN", "program": "our DFT code", "energy_above_hull_meV_per_atom": 7, "magnetic_order": "none"}, "run_times": {"this_property": ["Our DFT code, r²SCAN single point with Bader charges (9 atoms, 960 k-points): 53 s on 4 vCPUs (AMD EPYC)."]}}